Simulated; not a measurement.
{"formula": "Y2Sn3Sb", "space_group": "I4_1/amd", "property": "electric field gradients and quadrupole couplings", "method": {"name": "r²SCAN", "program": "dft", "known_error": "In our tests on 74 crystals, 83 quadrupole couplings of various elements lay typically 10% from the measured ones, and within 25% four times in five, though small ones can be far off."}, "notes": ["The gradients are for atoms at rest. Vzz is the tensor's principal value of largest size. A coupling is the size of eQVzz/h, for the isotope's tabulated quadrupole moment Q (Stone, IAEA, INDC(NDS)-0833, 2021). A site's number counts its element's sites in the structure's order.", "Spin–orbit coupling is left out, which can move the gradients at and beside Sn and Sb. In our tests it moved some heavy elements' by next to nothing, and Bi's in Bi₂Se₃ by over half.", "The remaining notes are on the crystal's structure and ground state.", "r²SCAN puts grey tin, the reference for Sn, about 0.1 eV per atom too far below white tin, the metal (against the real difference in Mehl et al., arXiv:2010.07168). So a metal's formation energy can be about 0.1 eV too high for each Sn atom, as our fit to measured intermetallics also finds, with a wide scatter. That changes its energy above the hull only where elemental Sn is a competing phase."], "caution": "Some of these results are doubtful; see the notes after them.", "structure": {"origin_choice": 2, "cell": {"a": 4.353, "c": 33.82}, "sites": [["Y", "8e", 0, 0.25, 0.1973], ["Sn", "4a", 0, 0.75, 0.125], ["Sn", "8e", 0, 0.25, 0.0286], ["Sb", "4b", 0, 0.25, 0.375]], "relaxed_in": "r²SCAN", "starting_structure": "a calculated one, made by putting other elements into a structure from the Materials Project or the Crystallography Open Database and relaxing it with the learned potential PET-OMat"}, "values": {"sites": {"Y": {"Vzz_1e21_V_per_m2": -0.5, "asymmetry": 1.0}, "Sn1": {"Vzz_1e21_V_per_m2": -27.6, "asymmetry": 0.0}, "Sn2": {"Vzz_1e21_V_per_m2": 15.2, "asymmetry": 0.93}, "Sb": {"Vzz_1e21_V_per_m2": -23.4, "asymmetry": 0.0, "Vzz_axis": "along c", "isotope": "121Sb", "quadrupole_coupling_size_MHz": 308, "highest_NQR_line_MHz": 92.3}}}, "ground_state": {"method": "r²SCAN", "program": "dft", "energy_above_hull_meV_per_atom": 72, "magnetic_order": "none"}, "notes_on_the_results": {"notes": ["By Löwdin's projections, Sb's p orbital along the axis of Vzz holds 1.33 electrons, and the two across it 1.06 each on average. These counts move charge from anions to cations, so they compare only between sites with like neighbours, and to about 0.03 electron. In our tests such counts followed large changes of a gradient, but not always those of about 10%.", "At Y, Sn1 and Sn2, a coarser mesh of k-points may change the gradient by up to a quarter, or by 0.04 × 10²¹ V/m² where it is small.", "Where the asymmetry is near 1, Vzz's sign and axis say little."]}, "run_times": {"this_property": ["r²SCAN single point with electric field gradients (12 atoms, 675 k-points): 15 s on 16 vCPUs (AMD EPYC).", "r²SCAN single point with electric field gradients (12 atoms, 256 k-points): 21 s on 4 vCPUs (AMD EPYC).", "r²SCAN single point (12 atoms, 256 k-points): 37 s on 4 vCPUs (AMD EPYC).", "Together these used 7.9 vCPU-minutes."]}}